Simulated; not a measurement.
{"formula": "YbCl2", "space_group": "Pbca", "property": "relaxed structure and ground state", "method": {"name": "optB86b-vdW", "program": "VASP 6.6.1", "in_general": "The crystal is relaxed with density functional theory in VASP, a plane-wave PAW code, using optB86b-vdW, a nonlocal van der Waals functional, with spin. DFT starts from a learned potential's guess (PET-MAD or PET-OMat) where that lies near the starting structure, and from the starting structure too where the guess goes far. A few collinear magnetic orders are tried wherever a moment survives, and the relaxation keeps the starting symmetry unless such an order lowers it. All this is at 0 K, for perfectly ordered crystals, without zero-point energy, spin–orbit coupling or a Hubbard U. VASP gives the energies, forces and stresses, and our own optimiser moves the atoms and the cell, with the stress corrected for the finite cutoff."}, "caution": "Some of these results are doubtful; see the notes after them.", "values": {"volume_Å3_per_atom": 24.34, "density_g_per_cm3": 5.55, "formation_energy_eV_per_atom": -2.481, "band_gap_eV": 0.99, "least_direct_gap_eV": 0.99, "magnetic_order": "none"}, "structure": {"cell": {"a": 6.604, "b": 12.831, "c": 6.894}, "sites": [["Yb", "8c", 0.2271, 0.1106, 0.0483], ["Cl", "8c", 0.0045, 0.0328, 0.7333], ["Cl", "8c", 0.1579, 0.7031, 0.3914]], "relaxed_in": "optB86b-vdW", "starting_structure": "a calculated one from the Materials Project", "before_relaxation": {"space_group": "Pbca", "cell": {"a": 6.635, "b": 13.047, "c": 6.851}, "sites": [["Yb", "8c", 0.2323, 0.1123, 0.0446], ["Cl", "8c", 0.0001, 0.0276, 0.7378], ["Cl", "8c", 0.1372, 0.7086, 0.379]]}}, "notes_on_the_results": {"notes": ["Relaxed YbCl₂: space group Pbca, 24 atoms in the primitive cell, 24.34 Å³ per atom, 5.55 g/cm³", "Neighbours: Yb has 7 Cl at 2.73 to 2.86 Å. Cl1 has 4 Yb at 2.81 to 2.86 Å. Cl2 has 3 Yb (1 at 2.73, 1 at 2.75 and 1 at 2.84 Å).", "DFT ends in this structure both from the starting structure and from a learned potential's guess.", "Formation energy: −2.481 eV per atom, from fcc Yb (space group Fm-3m) and Cl₂ molecules.", "Magnetism: no moments survive from a start with parallel spins.", "Band gap (optB86b-vdW): 0.99 eV, direct, at Γ. The valence bands are as high at the zone-boundary point k = (0.5, 0, 0), to within 0.01 eV. But optB86b-vdW puts ytterbium's filled 4f states too high, so the real gap may be much wider. Here k is in the reciprocal axes of the conventional cell."], "on_the_method": {"caveats": ["The valence bands are as high at the zone-boundary point k = (0.5, 0, 0), to within 0.01 eV. But optB86b-vdW puts ytterbium's filled 4f states too high, so the real gap may be much wider."]}}, "run_times": {"this_calculation": ["VASP, optB86b-vdW single point, 5 runs (24 atoms): from 2.5 min (8 k-points, spin-polarised, light settings) to 9.3 min (64 k-points) on 32 vCPUs, summing to 28 min.", "The learned potential PET-OMat, finite-difference Hessian to precondition DFT's relaxation, 3 runs (24 atoms): 9 to 12 s each on 4 vCPUs (Intel Xeon), summing to 32 s.", "VASP, optB86b-vdW relaxation, 3 runs (24 atoms): from 28 min (8 k-points, 10 steps) to 41 min (18 k-points, 12 steps) on 32 vCPUs (AMD EPYC), summing to 1.8 h.", "VASP, optB86b-vdW single point with band energies (24 atoms, 48 k-points, bands at 86 k-points): 14 min on 32 vCPUs (AMD EPYC).", "Together these used 79 vCPU-hours."]}}